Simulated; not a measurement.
{"formula": "Sr4SnO6", "space_group": "R-3c", "property": "band gap under pressure", "method": {"name": "r²SCAN, from cells of slightly less and more volume with the shape and atoms relaxed, at 0 K", "program": "dft", "known_error": "In our tests of r²SCAN on nine mostly stiff crystals without moments, the gap's dE/d ln V was on average 1.0 eV from the measured one and its dE/dP 7 meV per GPa, though a soft crystal's error per GPa can be many times that."}, "notes": ["The slopes leave out spin–orbit coupling, which can change them.", "The remaining notes are on the crystal's structure and ground state.", "The gap in r²SCAN is typically 20 to 30% too narrow, by our tests."], "structure": {"cell": {"a": 9.895, "c": 12.044}, "sites": [["Sr", "6a", 0, 0, 0.25], ["Sr", "18e", 0.3597, 0, 0.25], ["Sn", "6b", 0, 0, 0], ["O", "36f", 0.0275, 0.1851, 0.3987]], "relaxed_in": "r²SCAN", "starting_structure": "a calculated one from the Alexandria database"}, "values": {"gap_slope_with_pressure_meV_per_GPa": 66.8, "gap_slope_with_log_volume_eV": -6.45, "least_direct_gap_slope_with_log_volume_eV": -5.6, "hydrostatic_bulk_modulus_GPa": 96.5}, "ground_state": {"method": "r²SCAN", "program": "dft", "energy_above_hull_meV_per_atom": 25, "band_gap_eV": 3.74, "band_gap_with_spin_orbit_eV": 3.74, "magnetic_order": "none"}, "notes_on_the_results": {"notes": ["With 2% less and more volume (steps of 0.02 in ln V), and the shape and atoms relaxed, the pressure changes by +2.02 and −1.84 GPa, which is a bulk modulus of 96.5 GPa. Each 1% of volume changes a by 0.38% and c by 0.23%.", "The r²SCAN gap changes by +127 meV when squeezed and by −130 meV when stretched, so dE/d ln V is −6.45 eV and dE/dP is 66.8 meV per GPa.", "The least direct gap changes by +113 meV when squeezed and by −111 meV when stretched, so its dE/d ln V is −5.60 eV and its dE/dP is 58.0 meV per GPa."]}, "run_times": {"this_property": ["r²SCAN relaxation in a fixed cell, 5 runs (22 atoms, 108 k-points): from 7 s (2 steps) to 10 s (3 steps) on 16 vCPUs (AMD EPYC), summing to 42 s.", "r²SCAN single point with band energies, 2 runs (22 atoms, 32 k-points): 9 s (bands at 25 k-points) and 26 s (bands at 24 k-points) on 4 vCPUs (AMD EPYC).", "r²SCAN single point with band energies (22 atoms, 32 k-points, bands at 25 k-points): 8 s on 16 vCPUs (AMD EPYC).", "Together these used 16 vCPU-minutes."]}}